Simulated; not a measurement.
{"formula": "Y6AsTe5", "space_group": "C2/m", "property": "electric field gradients and quadrupole couplings", "method": {"name": "r²SCAN+rVV10", "program": "dft", "known_error": "In our tests on 74 crystals, 83 quadrupole couplings of various elements lay typically 10% from the measured ones, and within 25% four times in five, though small ones can be far off."}, "notes": ["The gradients are for atoms at rest. Vzz is the tensor's principal value of largest size. A coupling is the size of eQVzz/h, for the isotope's tabulated quadrupole moment Q (Stone, IAEA, INDC(NDS)-0833, 2021). A site's number counts its element's sites in the structure's order.", "Spin–orbit coupling is left out, which can move the gradients at and beside Te. In our tests it moved some heavy elements' by next to nothing, and Bi's in Bi₂Se₃ by over half."], "caution": "Some of these results are doubtful; see the notes after them.", "values": {"sites": {"Y1": {"Vzz_1e21_V_per_m2": -2.34, "asymmetry": 0.2}, "Y2": {"Vzz_1e21_V_per_m2": -2.4, "asymmetry": 0.21}, "As": {"Vzz_1e21_V_per_m2": 0.64, "asymmetry": 0.34, "Vzz_axis": "towards a neighbouring Y", "isotope": "75As", "quadrupole_coupling_size_MHz": 4.8, "highest_NQR_line_MHz": 2.44}, "Te1": {"Vzz_1e21_V_per_m2": 6.43, "asymmetry": 0.52}, "Te2": {"Vzz_1e21_V_per_m2": -1.61, "asymmetry": 0.29}, "Te3": {"Vzz_1e21_V_per_m2": -4.09, "asymmetry": 0.39}}}, "structure": {"cell": {"a": 7.461, "b": 12.951, "c": 7.458, "beta": 109.46}, "sites": [["Y", "4i", 0.2257, 0, 0.7636], ["Y", "8j", 0.2287, 0.153, 0.2299], ["As", "2a", 0, 0, 0], ["Te", "2d", 0, 0.5, 0.5], ["Te", "4g", 0, 0.335, 0], ["Te", "4h", 0, 0.1751, 0.5]], "relaxed_in": "r²SCAN+rVV10", "starting_structure": "a calculated one from the Alexandria database"}, "ground_state": {"method": "r²SCAN+rVV10", "program": "dft", "energy_above_hull_meV_per_atom": 12, "magnetic_order": "none"}, "notes_on_the_results": {"notes": ["By Löwdin's projections, As's p orbital along the axis of Vzz holds 1.32 electrons, and the two across it 1.32 each on average. These counts move charge from anions to cations, so they compare only between sites with like neighbours, and to about 0.03 electron. In our tests an imbalance of under 0.2 electron followed the gradient poorly.", "At Y1, Y2, Te1, Te2 and Te3, a coarser mesh of k-points may change the gradient by up to a quarter, or by 0.04 × 10²¹ V/m² where it is small."]}, "run_times": {"this_property": ["r²SCAN+rVV10 single point with electric field gradients, 2 runs (12 atoms): 26 s (288 k-points) and 30 s (576 k-points) on 16 vCPUs (AMD EPYC).", "r²SCAN+rVV10 single point (12 atoms, 288 k-points): 25 s on 16 vCPUs (AMD EPYC).", "Together these used 22 vCPU-minutes."]}}